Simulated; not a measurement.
{"property": "energy of a planar fault", "host": "Ir", "host_structure": "fcc", "fault": "intrinsic stacking fault on (1 1 1)", "condition": "−3% of normal strain", "series": ["The intrinsic stacking fault on (1 1 1) in fcc Ir, by normal strain"], "definition": "The energy is the excess over the perfect crystal, for each unit of the fault's area. The strain lies along the normal, with the plane's lattice held. Every functional's energy is at r²SCAN's constant normal stress, and counts the work done against that, which is most of the strain's effect, so their agreement on it says little.", "method": "r²SCAN, with plane waves and PAW, in a periodic cell of 11 atoms with no vacuum, and one fault in its 24 Å. The stacking defines the structure, so none was searched for. The atoms and the cell relaxed along the normal, keeping the threefold symmetry. The plane waves faded out smoothly about a cutoff of 570 eV, with Gaussian smearing of 0.2 eV, and energies are taken to zero width. It was relaxed on 22×22×3 k-points, and its energy is on 41×41×5. The DFT code's search for lower electronic states ran on each final structure, and included magnetic ones. PBEsol, RPBE and LDA repeated it as single points on r²SCAN's structures, at 330, 330 and 330 eV. The structures were scaled by 0.996 for PBEsol, 1.011 for RPBE and 0.991 for LDA, which brings the pure host to that functional's own volume. There is no spin–orbit coupling, and no vibration or temperature. Neighbours are listed out to 3.32 Å, or to 1.22 times the nearest one's distance if that is more.", "known_errors": "Against measured intrinsic faults in eight fcc metals, three of them from compilations, the median error was 7% (11 mJ/m²) in r²SCAN, 9% in PBEsol and 21% in RPBE. Other stackings weren't checked, nor any hcp metal but Co. Cells half as long again moved 14 faults' energies by 1.2 mJ/m² (0.5%) on average, and at most by 9 (2.5%). A metal's expansion is an estimate, corrected by the finer mesh's stress and a guessed stiffness, and can differ by 0.05 Å from its relaxed structure's. The effect of strain or of carriers hasn't been checked against measurements.", "fault_energy_mJ_per_m2": {"r2SCAN": 436, "PBEsol": 387, "RPBE": 353, "LDA": 400}, "agreement": "The methods agree on the sign. They span 83, or 21% of their mean size.", "at_the_fault_r2SCAN": {"energy_for_each_cell_of_the_plane_meV": 174.4, "area_of_that_cell_ang2": 6.4, "on_the_coarser_mesh_mJ_per_m2": 431, "expansion_along_the_normal_ang": -0.01, "layers_by_cubic_or_hexagonal_stacking": "ccccchhcccc", "nearest_inequivalent_atoms": [{"element": "Ir", "height_ang": -5.38, "stacking": "cubic", "neighbours_ang": "3 Ir at 2.662, 3 Ir at 2.667, 6 Ir at 2.719", "bader_charge_e": 0.0}, {"element": "Ir", "height_ang": -3.23, "stacking": "cubic", "neighbours_ang": "6 Ir at 2.660, 6 Ir at 2.719", "bader_charge_e": 0.02}, {"element": "Ir", "height_ang": -1.08, "stacking": "hexagonal", "neighbours_ang": "3 Ir at 2.658, 3 Ir at 2.675, 6 Ir at 2.719", "bader_charge_e": -0.02}]}, "perfect_crystal_r2SCAN": {"space_group": "Fm-3m (225)", "unstrained_cell_to_which_the_indices_refer": {"a_ang": 3.845, "b_ang": 3.845, "c_ang": 3.845, "alpha": 90.0, "beta": 90.0, "gamma": 90.0}, "bulk_modulus_at_fixed_shape_and_sites_GPa": 377, "stress_xx_yy_zz_GPa_tension_positive": [-6.6, -6.6, -25.6], "atoms": [{"element": "Ir", "neighbours_ang": "6 Ir at 2.665, 6 Ir at 2.719", "bader_charge_e": 0.0}]}, "structure_r2SCAN": {"space_group": "P-3m1 (164)", "cell_ang": [[2.719, 0.0, 0.0], [1.359, 2.355, 0.0], [0.0, 0.0, 23.681]], "atoms_ang": ["Ir 0.000 0.000 0.003", "Ir 2.719 1.570 2.156", "Ir 1.359 0.785 4.309", "Ir 0.000 0.000 6.466", "Ir 2.719 1.570 8.615", "Ir 1.359 0.785 10.760", "Ir 2.719 1.570 12.927", "Ir 1.359 0.785 15.072", "Ir 0.000 0.000 17.221", "Ir 2.719 1.570 19.378", "Ir 1.359 0.785 21.531"]}, "run_times": ["r²SCAN relaxation of the perfect crystal, in the DFT code (1 atoms): 14 s on 8 vCPUs (AMD EPYC).", "r²SCAN relaxation of a fault, with single points of it and of the perfect crystal, in the DFT code (11 atoms): 320 s on 16 vCPUs (AMD EPYC).", "PBEsol search for the perfect crystal's volume, in the DFT code (1 atoms): 5 s on 8 vCPUs (AMD EPYC).", "PBEsol single points on r²SCAN's structures, in the DFT code (11 atoms): 71 s on 16 vCPUs (AMD EPYC).", "RPBE search for the perfect crystal's volume, in the DFT code (1 atoms): 4 s on 8 vCPUs (AMD EPYC).", "RPBE single points on r²SCAN's structures, in the DFT code (11 atoms): 83 s on 16 vCPUs (AMD EPYC).", "LDA search for the perfect crystal's volume, in the DFT code (1 atoms): 4 s on 8 vCPUs (AMD EPYC).", "LDA single points on r²SCAN's structures, in the DFT code (11 atoms): 79 s on 16 vCPUs (AMD EPYC)."]}